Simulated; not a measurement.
{"formula": "K3B6O10Br", "space_group": "R3m", "property": "large polarons", "method": {"name": "r²SCAN, by Fröhlich's model and Feynman's solution of it, from the band masses, the Born charges and the vibrations at Γ", "program": "dft", "known_error": "In our tests on six simple semiconductors and halides, the electrons' coupling lay within 20% of the value that follows from measurements in five (listed by Devreese, arXiv:cond-mat/0004497) and was half of it in CuCl (whose measured phonon we took from memory), and holes, edges of d or f bands and compounds of Pb, Bi or Po weren't tested."}, "notes": ["Spin–orbit coupling is left out. Where an edge is made of the levels of Br, other than s levels, it can change that carrier's mass severalfold, and the other values change with the mass.", "Masses are in electron masses, at the polar phonons' energy from each band edge, and α is the Fröhlich coupling. The model leaves out short-range forces, which can trap a carrier whatever its α.", "The remaining notes are on the crystal's structure and ground state.", "The gap in r²SCAN is typically 20 to 30% too narrow, by our tests."], "caution": "Some of these results are doubtful; see the notes after them.", "structure": {"cell": {"a": 10.114, "c": 8.859}, "sites": [["K", "9b", 0.1527, 0.8473, 0], ["B", "9b", 0.1501, 0.8499, 0.5538], ["B", "9b", 0.2461, 0.7539, 0.3359], ["O", "3a", 0, 0, 0.6624], ["O", "9b", 0.2222, 0.7778, 0.4928], ["O", "18c", 0.1002, 0.4328, 0.2572], ["Br", "3a", 0, 0, 0.2205]], "relaxed_in": "r²SCAN", "starting_structure": "a measured one from the Crystallography Open Database"}, "values": {"electron_frohlich_coupling": 2.4, "electron_polaron_binding_meV": 154, "electron_polaron_mass_m_e": 0.82, "hole_frohlich_coupling": 13.5, "hole_polaron_binding_meV": null, "hole_polaron_mass_m_e": null, "mean_longitudinal_polar_phonon_meV": 62}, "ground_state": {"method": "r²SCAN", "program": "dft", "energy_above_hull_meV_per_atom": 0, "magnetic_order": "none"}, "notes_on_the_results": {"notes": ["ε∞ is 2.49 and ε₀ is 5.06, and 1/ε∞ − 1/ε₀, as a mean over directions, is 0.204. The longitudinal polar modes that screen most lie between 17 and 173 meV. One mean stands for them only roughly.", "Electrons, at Γ: the conductivity mass is 0.51, and α uses ⟨√m⟩² = 0.51. Summed over the polar modes, α is 2.40, and with a mean phonon of 62 meV the length √(ħ/2mω) is 11.0 Å. The polaron is bound by 154 meV, and its mass is 0.82.", "Holes, at Γ: the conductivity mass is 15, and α uses ⟨√m⟩² = 16. Summed over the polar modes, α is 13.53, and with a mean phonon of 63 meV the length √(ħ/2mω) is 1.9 Å. The polaron is bound by 1390 meV, and its mass is 9300. The polaron's binding and mass count as no value, since so strongly coupled a carrier may well trap itself and hop, which a large polaron's model doesn't describe."]}, "run_times": {"this_property": ["r²SCAN DFPT Γ-point phonons, permittivity and Born charges with their ground state (20 atoms, 54 k-points, further k-points of its own for the field's response): 35 s on 16 vCPUs (AMD EPYC).", "r²SCAN single point with band energies (20 atoms, 54 k-points, bands at 56 k-points): 13 s on 16 vCPUs (AMD EPYC).", "Together these used 13 vCPU-minutes."]}}